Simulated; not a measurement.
{"film": "amorphous In–Ga oxide (In:Ga = 1:1)", "defect": "an oxygen vacancy", "method": "Plane-wave PAW DFT in VASP 6.6.1, with the potentials In_d, Ga_d_GW, Zn, O and H, at 450 eV, in a periodic amorphous cell of about 72 metal atoms, made self-consistent at the one k-point (¼, ¼, ¼). Each run begins with a rough one in PBEsol, which in a charged cell gives a BRMIX warning, as it starts from neutral atoms. Every run is a single point at a structure that r²SCAN relaxed in our DFT code, in a cell that a learned potential had quenched. A defect's structure is a minimum from a search about one site. It needn't be the lowest there, nor its charge the stable one. The cell has one defect for about 100 O, and a uniform background cancels any charge. Its O are matched to the perfect film's by the least movement, which also names any vacant site, and a distance from the defect is from the nearest of that site and its H. The O K edge is the absorption of X-rays by one O's 1s electron, in the dipole approximation, as the mean of three polarisations. The cell is made self-consistent, without spin, with a whole 1s electron or half of one taken from that O and from the cell, in the meta-GGA r²SCAN or LAK. With that density held, the empty levels are found at four special k-points. A line's energy is its level, plus the cost in total energy of the whole hole in the same functional, plus one constant for each method, which puts crystalline ZnO's highest peak at 537.6 eV, the median of seven published spectra, which span 1.1 eV. Lines are Gaussians, 1 eV wide at half height, and there are no vibrations or excitations of a second electron. Everything is for 528 to 548 eV. The edge is where the cross-section first reaches 0.25 Mb, the mean energy is weighted by it, and a peak is a maximum that stands out by 3% of the highest. An initial-state shift is the depth of r²SCAN's 1s level with no hole, less the mean in the perfect cell. For that, the levels of the half of the atoms that lie furthest from the defect are aligned with the perfect cell's. The O is the hydroxyl's, or at a vacancy the one within 4 Å whose level the vacancy changes most, up or down. It's compared with the O at the same site of the perfect film. A film's spectrum would be the mean over all its O. The initial-state shifts aren't corrected for the charged defect's periodic images or background. In, Ga and Zn count as bonded to O within 2.65, 2.35 and 2.5 Å, and to H within 2.45, 2.2 and 2.25, and H to O within 1.3.", "film's_making": "The film is modelled by 8 cubic, periodic and stoichiometric cells of 180 atoms, with no surface and no hydrogen of their own. A learned potential cooled each from a melt, at 10 K/ps from 1,900 to 700 K, at no pressure. r²SCAN relaxed the cells to zero pressure, though a cube keeps a shear stress of about 1 GPa, and aged them: it put a vacancy (neutral, and +2) or a proton at each O, or a hydride beside each metal atom, relaxed, undid that and relaxed again, and kept any form that was over 0.04 eV lower with no O–O or metal–metal bond. A wider search can still find lower ones. A sputtered or ALD film isn't made so, and its structure may differ.", "known_errors": "At three sites in r²SCAN with a whole hole, a 3×3×3 mesh in place of the four k-points changed the cross-section by 1% on average, and moved the edge and peaks by at most 0.1 eV, though a faint peak can come or go. No larger cell was tried, and no second code has repeated a spectrum.", "lab_check": "Six measured peaks of crystalline β-Ga₂O₃, In₂O₃ and Mg(OH)₂ were compared with our nearest ones. On the scale that we had fixed beforehand, from the highest peaks of ZnO and MgO, r²SCAN's with a whole hole were 1.0 eV off on average, or 30% of the peaks' spacing, which misses our bar of 15%. That matched different peaks of MgO, so after seeing the spectra we set the scale here on ZnO alone. On it the miss is 0.5 eV (15%) with a whole hole in either functional, which is no fresh test. Half a hole does as well on the oxides, but gives no separate first peak in the hydroxide. The heights weren't checked, and we found no measured spectrum of a film like these or of a defect.", "series": "O K edges: oxygen vacancies in amorphous In–Ga oxide (In:Ga = 1:1)", "cell": {"name": "cell 5, site 135", "atoms_with_no_defect": "In36 Ga36 O108", "side_Å": 13.21, "film's_density_g/cm³": 6.02}, "charge": "+2", "metals_about_the_vacant_site_in_the_perfect_film": "In4", "atoms_within_4_Å_of_the_defect_or_described_below,_by_their_numbers_in_this_cell,_xyz_in_Å": "the vacant site: 0.00 0.00 0.00; O 148: 1.40 -0.73 -0.44; O 130: -0.23 1.90 -0.38; O 78: -1.97 -0.46 -0.64; In 9: 1.64 1.33 0.21; In 30: 0.55 -1.62 1.41; In 27: -0.22 -1.24 -1.83; In 31: -1.78 1.06 0.85; O 91: -0.67 -0.19 2.17; O 135: -0.35 -2.98 -0.01; O 168: 1.14 1.84 2.29; O 106: -1.65 0.97 -2.75; Ga 39: -1.30 2.59 -1.81; Ga 61: 3.03 -1.87 -0.14; O 164: 2.38 2.07 -1.66; O 160: 0.75 -0.41 -3.49; O 163: 2.63 -1.92 1.63; In 21: -2.61 -2.56 -0.31; Ga 49: -3.23 0.02 -2.08; O 157: -2.69 2.71 -0.43; O 96: -1.89 -2.48 -2.36; O 146: -1.67 2.92 2.13", "O": "atom 148", "is": "the most changed O within 4 Å", "neighbours_(and_how_many_O_each_metal_has)": "Ga at 2.01 Å (4 O), In at 2.17 Å (5 O), In at 2.19 Å (6 O), In at 2.22 Å (5 O)", "from_the_defect_Å": 1.63, "in_the_perfect_film": "Ga at 1.87 Å (4 O), In at 2.22 Å (6 O), In at 2.23 Å (5 O), In at 2.45 Å (6 O)", "moved_from_there_Å": 1.1, "initial-state_shift_in_r²SCAN_eV": 0.8, "of_which_the_change_from_the_perfect_film_eV": 0.97, "absorption_in_the_perfect_film": {"cross-section_in_Mb_at_every_0.5_eV_from_528_eV": {"r²SCAN, whole hole": "0.00 0.00 0.00 0.00 0.00 0.01 0.03 0.11 0.28 0.54 0.82 0.95 0.91 0.74 0.72 0.83 0.88 0.77 0.74 0.82 0.82 0.79 0.70 0.60 0.55 0.52 0.49 0.43 0.39 0.37 0.35 0.34 0.32 0.31 0.32 0.31 0.31 0.35 0.38 0.39 0.36", "r²SCAN, half a hole": "0.00 0.00 0.00 0.00 0.01 0.03 0.08 0.17 0.34 0.57 0.74 0.85 0.84 0.71 0.80 1.00 0.95 0.84 0.87 0.92 1.00 1.04 0.93 0.81 0.74 0.71 0.64 0.55 0.49 0.46 0.43 0.41 0.38 0.39 0.37 0.34 0.37 0.41 0.45 0.44 0.38", "LAK, whole hole": "0.00 0.00 0.00 0.00 0.00 0.01 0.04 0.11 0.27 0.53 0.79 0.92 0.88 0.75 0.75 0.83 0.84 0.74 0.70 0.77 0.77 0.76 0.66 0.56 0.52 0.50 0.48 0.43 0.38 0.36 0.34 0.33 0.31 0.31 0.32 0.31 0.31 0.35 0.38 0.39 0.36"}, "peaks_in_eV_(and_Mb)": {"r²SCAN, whole hole": "533.6 (0.96), 535.9 (0.88), 537.7 (0.83), 547.4 (0.39)", "r²SCAN, half a hole": "533.7 (0.87), 535.6 (1.01), 538.3 (1.05), 547.1 (0.46)", "LAK, whole hole": "533.6 (0.93), 535.8 (0.85), 537.7 (0.77), 547.4 (0.39)"}, "edge_eV": {"r²SCAN, whole hole": 531.93, "r²SCAN, half a hole": 531.77, "LAK, whole hole": 531.94}, "mean_energy_eV": {"r²SCAN, whole hole": 538.48, "r²SCAN, half a hole": 538.71, "LAK, whole hole": 538.49}}, "absorption_with_the_defect": {"cross-section_in_Mb_at_every_0.5_eV_from_528_eV": {"r²SCAN, whole hole": "0.00 0.00 0.00 0.00 0.00 0.00 0.02 0.06 0.21 0.55 0.94 1.21 1.19 0.96 0.78 0.70 0.73 0.82 0.84 0.80 0.75 0.62 0.56 0.51 0.44 0.42 0.49 0.49 0.42 0.36 0.31 0.29 0.29 0.30 0.31 0.32 0.34 0.37 0.36 0.33 0.33", "r²SCAN, half a hole": "0.00 0.00 0.00 0.00 0.00 0.01 0.04 0.11 0.28 0.53 0.86 1.19 1.19 1.02 0.88 0.86 0.92 0.95 0.97 1.01 0.91 0.84 0.80 0.66 0.56 0.62 0.66 0.60 0.52 0.45 0.39 0.35 0.35 0.35 0.35 0.36 0.41 0.43 0.39 0.37 0.38", "LAK, whole hole": "0.00 0.00 0.00 0.00 0.00 0.00 0.02 0.07 0.22 0.56 0.94 1.18 1.15 0.93 0.76 0.70 0.72 0.79 0.81 0.78 0.71 0.59 0.52 0.49 0.41 0.40 0.46 0.48 0.42 0.36 0.31 0.29 0.28 0.30 0.31 0.32 0.34 0.36 0.35 0.32 0.32"}, "peaks_in_eV_(and_Mb)": {"r²SCAN, whole hole": "533.7 (1.25), 536.8 (0.84), 541.2 (0.51), 546.7 (0.37)", "r²SCAN, half a hole": "533.7 (1.23), 537.4 (1.01), 540.9 (0.67), 546.3 (0.43)", "LAK, whole hole": "533.7 (1.21), 536.8 (0.81), 541.3 (0.49), 546.6 (0.36)"}, "edge_eV": {"r²SCAN, whole hole": 532.08, "r²SCAN, half a hole": 531.94, "LAK, whole hole": 532.05}, "mean_energy_eV": {"r²SCAN, whole hole": 538.24, "r²SCAN, half a hole": 538.43, "LAK, whole hole": 538.23}}, "change_from_the_perfect_film_eV": {"edge": {"r²SCAN, whole hole": 0.15, "r²SCAN, half a hole": 0.17, "LAK, whole hole": 0.11}, "mean energy": {"r²SCAN, whole hole": -0.24, "r²SCAN, half a hole": -0.27, "LAK, whole hole": -0.26}}, "run_times": ["r²SCAN ground state, with core levels and field gradients, in VASP, 2 runs (179 to 180 atoms): 792 to 865 s each on 16 vCPUs (AMD EPYC, Intel Xeon).", "r²SCAN single point with a core hole, and its absorption at that density, in VASP, 2 runs (179 to 180 atoms): 1,634 to 2,926 s each on 16 vCPUs (AMD EPYC, Intel Xeon).", "r²SCAN single point with half a core hole, and its absorption at that density, in VASP, 2 runs (179 to 180 atoms): 3,145 to 4,816 s each on 16 vCPUs (AMD EPYC, Intel Xeon).", "LAK single point with a core hole, and its absorption at that density, in VASP, 2 runs (179 to 180 atoms): 1,999 to 3,820 s each on 16 vCPUs (AMD EPYC).", "LAK ground state, with core levels and field gradients, in VASP, 2 runs (179 to 180 atoms): 625 to 1,130 s each on 16 vCPUs (AMD EPYC)."]}